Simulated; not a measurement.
{"title": "On β-ZrF₄(-111), one Zr atom takes 2 NH₃", "sort": "ligand addition", "process": "A model of a step in thermal atomic layer etching. Materials and reagents are varied systematically, so this pair needn't be a known or workable etch.", "surface": "β-ZrF₄(-111). The reacting atom is one of the top Zr atoms, chosen for its low coordination. It starts with 6 F as neighbours, of which 1 F is terminal.", "notation": "Each energy is that of its equation's right side less the left, so it's negative where energy is released. What isn't in square brackets is a gas.", "series": [{"series": "On fluorides and fluorinated surfaces, a metal atom takes 2 NH₃", "what_changes": "the surface", "here": "β-ZrF₄(-111)"}, {"series": "On surfaces of ZrF₄, a metal atom takes 2 NH₃", "what_changes": "the face or the site", "here": "β-ZrF₄(-111)"}, {"series": "On β-ZrF₄(-111), one Zr atom takes 2 of a neutral base", "what_changes": "the ligand", "here": "NH₃"}, {"series": "On β-ZrF₄(-111), one Zr atom takes one NH₃ after another", "what_changes": "their number", "here": 2}], "method": {"slab": "The slab was cut from the crystal, at r²SCAN+rVV10's lattice, as a stoichiometric and nonpolar one whose ending the learned potential PET-MAD chose. Both its sides were relaxed in r²SCAN+rVV10 before its lowest atoms were held. For this record DFT relaxed all but the 40 held atoms of the slab's 135 (Zr₂₇F₁₀₈), in a periodic cell of 12.59 by 15.35 Å at 112° (1.80 nm²) that is 30 Å high.", "dft": "Plane-wave PAW DFT in our DFT code, with a cutoff of 570 eV (around which the plane waves fade out), the Γ point alone, Gaussian smearing of 0.02 eV and a dipole correction. Each gas is one molecule in a box, at the same cutoff. Structures were converged on r²SCAN+rVV10's own forces, to 0.03 eV/Å unless a doubt says otherwise, by our optimiser, in which a learned potential only chooses the next point. Each energy is then a single point with a search for lower electronic states, magnetic ones included. The values in HSE06-D3(BJ), rev-vdW-DF2, RPBE and ωB97M-V are such single points on r²SCAN+rVV10's structures, and not those methods' own minima or saddles. RPBE has no dispersion term, so can put a state that dispersion binds, as it does a large adsorbed molecule, far too high.", "search": "Each changed surface was searched with the potential PET-MAD-S 1.6, learned from r²SCAN without spin, with D3(BJ) added, in 144 to 480 relaxations from random starts, short hot dynamics, ligands placed anew and hops of anions. Only forms in which every ligand is whole and bonded to the reacting atom, and no other metal atom has moved by over 1.6 Å, were counted. Those counts include a deeper search, from new starts and with more moves of anions, for the surface with 2 NH₃ on its Zr atom and the surface without its Zr atom and 4 F. The vacancy was also searched without the limit on moves, which gained 0.1 eV at most. Molecules' shapes and spins were searched with the learned potential OrbMol-v2. DFT relaxed the lowest one or few of each, and its own lowest is given. A lower form may exist.", "crystal": "The bulk crystal is ZrF₄ in the space group C2/c, relaxed in r²SCAN+rVV10, with a 3×3×4 mesh of k-points."}, "known_errors": ["This sort of step hasn't been checked against measurements on surfaces.", "A search with twice the effort and another seed led DFT to a form of one of the changed surfaces over 0.1 eV lower in 11 of 46 repeated cases (by up to 1.33 eV). Those repeats were made without any deeper search. On halides, slabs with 1.5 to 2.1 times the atoms changed 12 cases' energies by 0.076 eV on average (2.1% of their mean size), and by at most 0.22. VASP, on the same structures and where it found the same total moments, changed 26 cases' energies by 0.035 eV on average (1.3% of their mean size), and by at most 0.18. A finer k-mesh changed 24 cases' energies by 0.007 eV on average (0.2% of their mean size), and by at most 0.08.", "With two or more ligands on the atom, one search alone can miss a far lower form. ", "Molecules and crystals passed our check of the changes between like cases, against measured or tabulated enthalpies, which include the vibrations that these energies lack. r²SCAN+rVV10's mean errors, with their shares of the enthalpies' mean size, were 0.17 eV (5%) for 19 sublimations of halides, 0.10 eV (9%) for 13 gaseous dimers and adducts, 0.31 eV (33%) for 9 gas reactions that each exchange two to four F for Cl (half of it from InF₃ alone) and 0.33 eV (35%) for 4 reactions that form gaseous acetylacetonates. In the first two groups its values mostly lie above the enthalpies. On r²SCAN+rVV10's structures the four shares were 4, 8, 50 and 52% in HSE06-D3(BJ); 11, 10, 39 and 46% in rev-vdW-DF2; 43, 42, 41 and 53% in RPBE; 4, 5, 35 and 24% in ωB97M-V.", "Energies are electronic ones, extrapolated to no smearing, with no zero-point, thermal or entropy terms and no spin–orbit coupling. They hold for this slab and coverage, and the slab's size wasn't varied for this case.", "These are differences between minima. No barrier was calculated, nor any decomposition of the ligands, and each gas is the one written molecule, though some would condense or form larger ones."], "values": [{"quantity": "energy to take up the last ligand", "definition": "[the surface with 1 NH₃ on its Zr atom] + NH₃ → [the surface with 2 NH₃ on its Zr atom]", "eV": {"r²SCAN+rVV10": -1.01, "HSE06-D3(BJ)": -0.91, "rev-vdW-DF2": -0.85, "RPBE": -0.26, "ωB97M-V": -0.97}, "agreement": "The 4 methods with dispersion agree on the sign, and span 0.16 eV, or 16% of r²SCAN+rVV10's value. RPBE, without dispersion, has the same sign as r²SCAN+rVV10."}, {"quantity": "energy for the atom to leave with its ligands", "definition": "[the surface with 2 NH₃ on its Zr atom] → [the surface without its Zr atom and 4 F] + ZrF₄(NH₃)₂", "eV": {"r²SCAN+rVV10": 3.1, "HSE06-D3(BJ)": 2.71, "rev-vdW-DF2": 2.29, "RPBE": 0.24, "ωB97M-V": 3.03}, "agreement": "The 4 methods with dispersion agree on the sign, and span 0.81 eV, or 26% of r²SCAN+rVV10's value. RPBE, without dispersion, has the same sign as r²SCAN+rVV10."}, {"quantity": "energy for the atom to leave as its plain halide", "definition": "[the starting surface] → [the surface without its Zr atom and 4 F] + ZrF₄", "eV": {"r²SCAN+rVV10": 2.75, "HSE06-D3(BJ)": 2.41, "rev-vdW-DF2": 2.02, "RPBE": 0.52, "ωB97M-V": 2.74}, "agreement": "The 4 methods with dispersion agree on the sign, and span 0.73 eV, or 27% of r²SCAN+rVV10's value. RPBE, without dispersion, has the same sign as r²SCAN+rVV10."}, {"quantity": "energy of the whole removal from this site", "definition": "[the starting surface] + 2 NH₃ → [the surface without its Zr atom and 4 F] + ZrF₄(NH₃)₂", "eV": {"r²SCAN+rVV10": 0.83, "HSE06-D3(BJ)": 0.63, "rev-vdW-DF2": 0.35, "RPBE": -0.62, "ωB97M-V": 0.84}, "agreement": "The 4 methods with dispersion agree on the sign, and span 0.49 eV, or 59% of r²SCAN+rVV10's value. RPBE, without dispersion, has the opposite sign to r²SCAN+rVV10."}, {"quantity": "energy of the whole removal from the bulk crystal", "definition": "[one Zr atom's share of the bulk crystal] + 2 NH₃ → ZrF₄(NH₃)₂", "eV": {"r²SCAN+rVV10": 0.67, "HSE06-D3(BJ)": 0.5, "rev-vdW-DF2": 0.21, "RPBE": -0.77, "ωB97M-V": 0.72}, "agreement": "The 4 methods with dispersion agree on the sign, and span 0.51 eV, or 76% of r²SCAN+rVV10's value. RPBE, without dispersion, has the opposite sign to r²SCAN+rVV10."}], "notes": ["In the search for the surface with 1 NH₃ on its Zr atom, the learned potential met a form 0.14 eV below its own lowest, in which a ligand was no longer bonded to the reacting atom, and which DFT didn't calculate. That form was passed over, so the state may be metastable.", "In the search for the surface with 2 NH₃ on its Zr atom, the learned potential met a form 0.15 eV below its own lowest, in which a ligand was no longer bonded to the reacting atom, and which DFT didn't calculate. That form was passed over, so the state may be metastable."], "states": {"about": "All of these are r²SCAN+rVV10's, unless a key names another method. An atom's number is its place in the cell, and a bonded neighbour is any atom within about 1.3 times the sum of the covalent radii. A slab's gap and edges are those of the whole thin slab at its k-points, surface states and underside included, so they aren't the material's own. Where a molecule has no bound empty level, its LUMO is a state of its box. The dipole is the whole cell's, and is positive where its positive end is on top. Numbers differ from state to state. Positions are those of the reacting atom, its ligands and their bonded neighbours, or of the atoms around a vacancy, with the vacuum along +z.", "each": [{"state": "the starting surface", "formula": "Zr₂₇F₁₀₈", "bonded_neighbours_Å": {"Zr17": "F112 1.88, F49 1.99, F70 2.06, F61 2.09, F73 2.10, F77 2.11"}, "bonds_that_tie_it_to_the_surface_Å": {"Zr17": [1.99, 2.06, 2.09, 2.1, 2.11]}, "bader_charges_e": {"Zr17": 2.89}, "gap_eV": {"r²SCAN+rVV10": 5.53, "HSE06-D3(BJ)": 7.02}, "band_edges_from_the_vacuum_eV": {"r²SCAN+rVV10": {"highest_filled": -10.1, "lowest_empty": -4.57}, "HSE06-D3(BJ)": {"highest_filled": -11.23, "lowest_empty": -4.21}}, "dipole_e_Å": 0.5, "positions_Å": "Zr17 1.14 2.70 14.74; F49 -0.49 1.56 14.67; F61 -0.09 4.36 14.44; F70 2.49 1.14 14.52; F73 2.74 4.02 14.41; F77 0.91 2.79 12.64; F112 1.22 2.90 16.60"}, {"state": "the surface with 1 NH₃ on its Zr atom", "formula": "Zr₂₇NH₃F₁₀₈", "other_starts_relaxed_by_dft_lie_higher_by_eV": [0.14, 0.19, 0.45], "bonded_neighbours_Å": {"Zr17": "F112 1.90, F49 2.07, F70 2.12, F77 2.13, F73 2.15, F61 2.15, N136 2.34"}, "bonds_that_tie_it_to_the_surface_Å": {"Zr17": [2.07, 2.12, 2.13, 2.15, 2.15]}, "ligands'_bonds_to_metal_atoms_Å": ["NH₃: N136–Zr17 2.34"], "rise_from_its_starting_place_Å": 0.11, "bader_charges_e": {"Zr17": 2.86, "N136": -1.13, "sum over the ligands": 0.15}, "gap_eV": {"r²SCAN+rVV10": 5.53, "HSE06-D3(BJ)": 6.84}, "dipole_e_Å": 1.08}, {"state": "the surface with 2 NH₃ on its Zr atom", "formula": "Zr₂₇N₂H₆F₁₀₈", "other_starts_relaxed_by_dft_lie_higher_by_eV": [0.08, 0.26, 0.39], "bonded_neighbours_Å": {"Zr17": "F112 1.91, F49 2.14, F70 2.16, F73 2.18, F77 2.19, F61 2.21, N136 2.37, N140 2.39"}, "bonds_that_tie_it_to_the_surface_Å": {"Zr17": [2.14, 2.16, 2.18, 2.19, 2.21]}, "ligands'_bonds_to_metal_atoms_Å": ["NH₃: N136–Zr17 2.37", "NH₃: N140–Zr17 2.39"], "rise_from_its_starting_place_Å": 0.21, "bader_charges_e": {"Zr17": 2.84, "N136": -1.12, "N140": -1.13, "sum over the ligands": 0.26}, "gap_eV": {"r²SCAN+rVV10": 5.31, "HSE06-D3(BJ)": 6.56}, "band_edges_from_the_vacuum_eV": {"r²SCAN+rVV10": {"highest_filled": -9.02, "lowest_empty": -3.7}, "HSE06-D3(BJ)": {"highest_filled": -9.89, "lowest_empty": -3.33}}, "dipole_e_Å": 1.39, "positions_Å": "Zr17 1.09 2.66 14.95; F49 -0.73 1.60 14.62; F61 -0.16 4.36 14.32; F70 2.41 1.04 14.36; F73 2.58 4.10 14.26; F77 0.80 2.65 12.79; F112 0.47 3.50 16.55; N136 0.81 0.82 16.43; H137 -0.05 0.98 16.94; H138 1.54 0.58 17.10; H139 0.68 -0.01 15.84; N140 3.01 2.78 16.37; H141 3.15 3.77 16.54; H142 3.85 2.43 15.89; H143 2.95 2.33 17.27"}, {"state": "NH₃", "formula": "NH₃", "bader_charges_e": {"N1": -1.05}}, {"state": "the surface without its Zr atom and 4 F", "formula": "Zr₂₆F₁₀₄", "other_starts_relaxed_by_dft_lie_higher_by_eV": [0.15, 0.15, 0.18, 0.33], "bonded_neighbours_Å": {"F58": "Zr11 1.89", "F73": "Zr9 2.07, Zr12 2.27", "F67": "Zr14 1.88", "F107": "Zr10 1.88", "Zr11": "F58 1.89, F71 2.02, F105 2.02, F70 2.05, F44 2.08, F59 2.09", "Zr10": "F107 1.88, F55 2.07, F75 2.08, F56 2.09, F57 2.11, F52 2.13, F110 2.28", "Zr5": "F113 1.87, F95 1.99, F102 2.05, F40 2.07, F38 2.07, F94 2.14", "Zr12": "8 F at 2.07 to 2.27"}, "gap_eV": {"r²SCAN+rVV10": 5.57, "HSE06-D3(BJ)": 7.06}, "dipole_e_Å": 0.59, "positions_Å": "Zr5 -2.68 0.66 13.76; Zr10 4.08 5.87 13.94; Zr11 -1.80 5.21 13.11; Zr12 3.36 3.15 10.77; F58 -1.34 3.99 14.48; F67 3.82 1.12 14.95; F73 1.38 3.25 11.87; F107 3.25 5.22 15.50"}, {"state": "ZrF₄(NH₃)₂", "formula": "ZrN₂H₆F₄", "bonded_neighbours_Å": {"Zr1": "F5 1.93, F4 1.93, F3 1.96, F2 1.96, N10 2.45, N6 2.46"}, "bader_charges_e": {"Zr1": 2.77, "F2": -0.74, "F3": -0.74, "F4": -0.72, "F5": -0.72, "N6": -1.12, "N10": -1.12}, "homo_lumo_gap_eV": {"r²SCAN+rVV10": 7.19, "HSE06-D3(BJ)": 8.13}, "positions_Å": "Zr1 9.13 7.87 9.25; F2 8.07 6.24 9.44; F3 8.98 9.76 8.77; F4 10.01 7.97 10.97; F5 10.56 7.28 8.09; N6 7.22 8.62 10.59; H7 7.58 8.69 11.54; H8 6.44 7.97 10.61; H9 6.87 9.54 10.33; N10 7.86 7.80 7.15; H11 7.10 7.13 7.15; H12 8.54 7.49 6.46; H13 7.52 8.70 6.85"}, {"state": "ZrF₄", "formula": "ZrF₄", "bonded_neighbours_Å": {"Zr1": "F5 1.90, F3 1.90, F2 1.90, F4 1.90"}, "bader_charges_e": {"Zr1": 2.75, "F5": -0.69}}]}, "run_times": ["r²SCAN+rVV10 relaxation in our DFT code, with the learned potential PET-MAD choosing the steps, 19 runs (130 to 143 atoms): 48 to 278 s each on 16 vCPUs (AMD EPYC, Intel Xeon).", "r²SCAN+rVV10 single point in our DFT code, with a search for lower electronic states, 19 runs (130 to 143 atoms): 89 to 652 s each on 16 vCPUs (AMD EPYC, Intel Xeon).", "search for low forms with the learned potential PET-MAD and D3(BJ), 7 runs (130 to 143 atoms): 1,842 to 3,991 s each on 16 vCPUs (AMD EPYC, Intel Xeon).", "search for low forms with the learned potential PET-MAD and D3(BJ) (135 atoms): 2,997 s on 32 vCPUs (AMD EPYC).", "rev-vdW-DF2 single point in our DFT code, with a search for lower electronic states, 5 runs (130 to 143 atoms): 48 to 224 s each on 16 vCPUs (AMD EPYC, Intel Xeon, Intel Xeon Platinum 8259CL).", "RPBE single point in our DFT code, with a search for lower electronic states, 5 runs (130 to 143 atoms): 39 to 166 s each on 16 vCPUs (AMD EPYC, Intel Xeon Platinum 8259CL).", "HSE06-D3(BJ) single point in our DFT code, with a search for lower electronic states, 3 runs (130 to 135 atoms): 20 to 23 s each on one H200.", "ωB97M-V single point in our DFT code, with a search for lower electronic states, 3 runs (135 to 143 atoms): 58 to 68 s each on one H100.", "HSE06-D3(BJ) single point in our DFT code, with a search for lower electronic states, 2 runs (139 to 143 atoms): 22 to 24 s each on one H100.", "search for a molecule's low forms with the learned potential OrbMol-v2, 3 runs (5 to 13 atoms): 13 to 29 s each on 8 vCPUs (AMD EPYC, Intel Xeon).", "r²SCAN+rVV10 relaxation of a molecule in our DFT code, with the learned potential OrbMol-v2 choosing the steps, 3 runs (4 to 13 atoms): 15 to 52 s each on 16 vCPUs (AMD EPYC, Intel Xeon).", "r²SCAN+rVV10 single point of a molecule in our DFT code, with a search for lower electronic states, 3 runs (4 to 13 atoms): 36 to 154 s each on 8 vCPUs (AMD EPYC, Intel Xeon).", "rev-vdW-DF2 single point of a molecule in our DFT code, with a search for lower electronic states, 3 runs (4 to 13 atoms): 20 to 64 s each on 8 vCPUs (AMD EPYC, Intel Xeon).", "RPBE single point of a molecule in our DFT code, with a search for lower electronic states, 3 runs (4 to 13 atoms): 12 to 29 s each on 8 vCPUs (AMD EPYC, Intel Xeon).", "HSE06-D3(BJ) single point of a molecule in our DFT code, with a search for lower electronic states (4 atoms): 23 s on 8 vCPUs (AMD EPYC).", "ωB97M-V single point of a molecule in our DFT code, with a search for lower electronic states (4 atoms): 68 s on 8 vCPUs (AMD EPYC).", "ωB97M-V single point in our DFT code, with a search for lower electronic states, 2 runs (130 atoms): 57 to 63 s each on one H200.", "HSE06-D3(BJ) single point of a molecule in our DFT code, with a search for lower electronic states (13 atoms): 34 s on 16 vCPUs (AMD EPYC).", "ωB97M-V single point of a molecule in our DFT code, with a search for lower electronic states (13 atoms): 118 s on 16 vCPUs (AMD EPYC).", "HSE06-D3(BJ) single point of a molecule in our DFT code, with a search for lower electronic states (5 atoms): 12 s on one H200.", "ωB97M-V single point of a molecule in our DFT code, with a search for lower electronic states (5 atoms): 14 s on one H200.", "r²SCAN+rVV10 single point of the bulk crystal in our DFT code, with a search for lower electronic states (30 atoms): 18 s on 16 vCPUs (AMD EPYC).", "rev-vdW-DF2 single point of the bulk crystal in our DFT code, with a search for lower electronic states (30 atoms): 11 s on 16 vCPUs (AMD EPYC).", "RPBE single point of the bulk crystal in our DFT code, with a search for lower electronic states (30 atoms): 10 s on 16 vCPUs (AMD EPYC).", "HSE06-D3(BJ) single point of the bulk crystal in our DFT code, with a search for lower electronic states (30 atoms): 23 s on one H200.", "ωB97M-V single point of the bulk crystal in our DFT code, with a search for lower electronic states (30 atoms): 36 s on one H200."]}